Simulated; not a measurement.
{"formula": "EuCuTeO6", "space_group": "P-31c", "property": "phonon spectrum", "method": {"name": "harmonic phonons by finite displacements in r²SCAN", "program": "The DFT code for the forces and phonopy 4.13 for the interpolation, with our own scripts for the force constants and sums", "known_error": "In our tests of r²SCAN on magnetic insulators, mostly with a U, the highest optical frequency at Γ, without any longitudinal shift, was typically 1% from the measured one and at worst 35% (17 crystals), and the entropy, which lacks the spins' part, up to 22% too low (4)."}, "notes": ["The force constants are from frozen waves at 6 distinct wavevectors, on a superlattice that is at least 10 Å across.", "Its magnetic state has less symmetry than its space group, as has any distortion that comes with it, which can split modes, and where it makes two kinds of one named point, the softer is listed.", "The LO–TO splitting is from Born charges and ε∞ found by perturbation theory with PBEsol+U, on the crystal as relaxed in PBEsol+U, with a U of 7 eV on Cu and 8.8 eV on Eu, so the longitudinal modes and the highest frequency are less sure than the rest.", "The sums over the modes are given whether or not the crystal survives to each temperature, and leave out anharmonicity, thermal expansion and the spins' part.", "An instability between the calculated wavevectors could be missed, as could a weak one to a uniform strain.", "The Debye temperature is that of a Debye spectrum with the same mean frequency, and can lie far from the usual one, which rests on the sound waves.", "The dispersion's lines are in the reciprocal axes of the conventional cell, and run from Γ up to the wave that doubles the primitive cell. A point with * is interpolated, which is least sure for the lowest branches, and can make a real mode imaginary. At ζ = 0 the longitudinal modes have their shift for that direction. The moments make some equivalent directions unlike. Each line is only one of those, and its indices don't say which.", "The values leave out spin–orbit coupling.", "The remaining notes are on the crystal's structure and ground state.", "r²SCAN puts Eu's filled 4f levels too high, which narrows the gap of a compound of divalent Eu or closes it, and its volume can be 5% too small. It also binds trivalent Eu too weakly, by about 0.6 eV for each Eu atom beyond its usual error, in our test against measurement.", "Beside the open 4f shell of trivalent Ce, Eu or Yb, the gap in r²SCAN usually opens at the 4f levels, and was 4 to 8 times too narrow in our tests on five oxides.", "r²SCAN can choose the wrong magnetic order, or give one to a crystal that really has none."], "caution": "The crystal's structure or ground state is in some doubt; see the notes after the results.", "values": {"has_imaginary_modes": false, "highest_frequency_cm-1": 702, "optical_frequencies_at_gamma_cm-1": [84, 86, 101, 102, 131, 131, 132, 141, 165, 191, 196, 203, 207, 233, 233, 265, 285, 301, 306, 316, 319, 322, 323, 326, 327, 329, 346, 412, 415, 420, 425, 477, 478, 481, 486, 490, 520, 536, 537, 573, 575, 576, 578, 617, 659, 661, 663, 665, 668, 699, 702], "frequencies_at_zone_boundary_cm-1": {"M": [48, 77, 80, 103, 104, 107, 119, 120, 134, 139, 146, 170, 189, 198, 227, 230, 231, 240, 261, 262, 272, 281, 284, 285, 297, 302, 336, 344, 358, 365, 434, 442, 447, 447, 459, 466, 478, 478, 502, 507, 551, 554, 583, 588, 591, 598, 615, 618, 661, 662, 673, 688, 696, 702], "A": [48, 48, 50, 50, 83, 83, 119, 119, 125, 125, 174, 174, 194, 194, 217, 217, 220, 220, 276, 276, 309, 309, 313, 313, 326, 326, 328, 328, 337, 337, 413, 413, 423, 423, 482, 482, 486, 486, 519, 519, 536, 536, 571, 571, 580, 580, 658, 658, 663, 663, 667, 667, 700, 700], "L": [74, 80, 90, 90, 96, 99, 116, 116, 141, 141, 157, 157, 194, 194, 224, 226, 242, 244, 260, 260, 273, 276, 288, 289, 298, 298, 341, 341, 360, 362, 431, 439, 449, 452, 464, 466, 479, 481, 498, 499, 552, 553, 579, 585, 603, 605, 615, 615, 657, 661, 685, 685, 698, 699]}, "dispersion_cm-1": {"(ζ, 0, 0)": {"ζ = 0": [0, 0, 0, 84, 86, 101, 102, 131, 132, 141, 150, 165, 191, 196, 204, 209, 233, 233, 265, 285, 304, 309, 316, 319, 322, 325, 327, 329, 329, 346, 414, 415, 425, 446, 477, 480, 486, 490, 520, 531, 536, 537, 573, 576, 577, 585, 617, 659, 662, 665, 668, 683, 699, 702], "ζ = 1/4*": [45, 63, 73, 99, 101, 103, 114, 120, 135, 137, 150, 165, 176, 180, 214, 218, 231, 233, 266, 277, 290, 299, 304, 306, 310, 315, 329, 336, 347, 352, 426, 431, 434, 451, 468, 479, 481, 488, 496, 516, 546, 549, 578, 581, 591, 592, 614, 630, 660, 664, 682, 686, 696, 701], "ζ = 1/2": [50, 77, 84, 101, 103, 109, 117, 120, 133, 143, 149, 167, 190, 200, 229, 230, 233, 240, 258, 262, 270, 281, 283, 291, 297, 300, 338, 345, 356, 365, 435, 437, 442, 453, 464, 464, 480, 483, 499, 499, 549, 556, 582, 587, 597, 602, 615, 618, 658, 662, 681, 688, 696, 700]}, "(ζ, ζ, 0)": {"ζ = 0": [0, 0, 0, 84, 86, 101, 102, 131, 132, 141, 149, 165, 191, 196, 205, 208, 233, 233, 265, 285, 302, 310, 316, 319, 323, 324, 327, 329, 330, 346, 415, 417, 425, 443, 477, 479, 486, 490, 520, 532, 537, 538, 573, 576, 576, 586, 617, 659, 662, 665, 668, 683, 699, 702], "ζ = 1/3*": [83, 86, 88, 95, 112, 120, 121, 127, 136, 141, 141, 148, 198, 202, 203, 208, 235, 238, 256, 256, 284, 285, 294, 297, 313, 314, 322, 322, 361, 367, 432, 433, 446, 451, 459, 462, 473, 478, 505, 506, 554, 555, 588, 591, 593, 600, 614, 620, 657, 660, 683, 686, 697, 699], "ζ = 1/2": [50, 77, 84, 101, 103, 109, 117, 120, 133, 143, 149, 167, 190, 200, 229, 230, 233, 240, 258, 262, 270, 281, 283, 291, 297, 300, 338, 345, 356, 365, 435, 437, 442, 453, 464, 464, 480, 483, 499, 499, 549, 556, 582, 587, 597, 602, 615, 618, 658, 662, 681, 688, 696, 700]}, "(0, 0, ζ)": {"ζ = 0": [0, 0, 0, 84, 86, 101, 102, 131, 131, 132, 165, 176, 191, 196, 203, 207, 233, 233, 283, 285, 301, 306, 316, 319, 322, 323, 326, 327, 329, 346, 412, 415, 420, 425, 478, 481, 486, 490, 520, 524, 536, 537, 573, 575, 576, 578, 659, 661, 663, 665, 668, 670, 699, 702], "ζ = 1/4*": [25, 25, 41, 71, 72, 111, 111, 117, 129, 129, 168, 176, 192, 196, 207, 211, 228, 229, 280, 280, 303, 308, 314, 317, 325, 326, 327, 328, 329, 343, 412, 415, 421, 425, 479, 483, 485, 488, 519, 522, 536, 537, 572, 573, 578, 580, 659, 660, 662, 666, 667, 667, 700, 702], "ζ = 1/2": [48, 48, 50, 50, 83, 83, 119, 119, 125, 125, 174, 174, 194, 194, 217, 217, 220, 220, 276, 276, 309, 309, 313, 313, 326, 326, 328, 328, 337, 337, 413, 413, 423, 423, 482, 482, 486, 486, 519, 519, 536, 536, 571, 571, 580, 580, 658, 658, 663, 663, 667, 667, 700, 700]}}, "density_of_states": {"bin_width_cm-1": 40, "percent_of_modes": [0, 4, 9, 7, 5, 6, 6, 9, 7, 1, 4, 8, 6, 4, 6, 5, 5, 6]}, "mean_frequency_cm-1": 366, "mean_frequency_by_element_cm-1": {"Eu": 118, "Cu": 266, "Te": 249, "O": 443}, "debye_temperature_of_the_mean_frequency_K": 701, "widest_gap_cm-1": 40, "branch_groups": [{"branches": 30, "range_cm-1": [0, 372], "kinetic_energy_percent": {"O": 46, "Eu": 20, "Cu": 17, "Te": 17}}, {"branches": 12, "range_cm-1": [412, 556], "kinetic_energy_percent": {"O": 89}}, {"branches": 12, "range_cm-1": [570, 702], "kinetic_energy_percent": {"O": 95}}], "zero_point_energy_meV_per_atom": 68.0, "vibrational_free_energy_meV_per_atom": {"50 K": 68, "100 K": 66, "200 K": 57, "298 K": 41, "600 K": -44, "1000 K": -212}, "vibrational_entropy_J_per_K_mol_atoms": {"50 K": 1.3, "100 K": 4.8, "200 K": 12.4, "298 K": 19.1, "600 K": 34.0, "1000 K": 46.1}, "isochoric_heat_capacity_J_per_K_mol_atoms": {"50 K": 2.9, "100 K": 7.5, "200 K": 14.7, "298 K": 18.8, "600 K": 23.1, "1000 K": 24.2}, "isochoric_specific_heat_at_298_K_J_per_g_K": 0.386, "mean_on_site_force_constant_N_per_m": {"Eu": 154, "Cu": 317, "Te": 685, "O": 213}, "rms_displacement_along_one_axis_at_298_K_Å": {"Eu": 0.074, "Cu": 0.066, "Te": 0.06, "O": 0.084}, "rms_displacement_along_one_axis_at_0_K_Å": {"Eu": 0.033, "Cu": 0.036, "Te": 0.029, "O": 0.056}, "rms_displacement_by_axis_at_298_K_Å": {"Eu": {"c": 0.066, "perpendicular to c": 0.077}, "Cu": {"c": 0.075, "perpendicular to c": 0.061}, "Te": {"c": 0.066, "perpendicular to c": 0.057}, "O": {"c": 0.088, "perpendicular to c": 0.082}}}, "structure": {"cell": {"a": 5.1, "c": 10.071}, "sites": [["Eu", "2b", 0, 0, 0], ["Cu", "2c", "1/3", "2/3", 0.25], ["Te", "2d", "2/3", "1/3", 0.25], ["O", "12i", 0.0079, 0.3708, 0.6423]], "relaxed_in": "r²SCAN", "starting_structure": "a guess, made by putting other elements into another crystal's structure, and relaxing or resizing it with learned potentials"}, "ground_state": {"method": "r²SCAN", "program": "dft", "energy_above_hull_meV_per_atom": 0, "magnetic_order": "antiferromagnetic"}, "notes_on_the_results": {"notes": ["The optical frequencies at Γ are without the shift of the longitudinal modes, which takes none above the highest.", "The zone's boundary is listed only where a wave doubles the cell. The softest mode there has 60% of its kinetic energy on Eu, 19% on Te and 14% on O, and moves the atoms mostly perpendicular to c. Eu moves furthest.", "The forces are those of its calculated antiferromagnetic order at 0 K.", "The remaining notes are on the crystal's structure and ground state.", "Its Eu has a moment of about 6 μB, which marks it as trivalent, or nearly so. The real trivalent ion has no moment in its ground state, since its orbital moment, which is left out here, cancels its spin. r²SCAN also puts its one empty majority-spin 4f level at or just above the Fermi level, which closes any real gap or makes it far too narrow.", "In its magnetic order, a distortion strains the crystal by up to 0.3% and shifts atoms by up to 0.02 Å, which is averaged out in the structure that is given.", "The ground state's band edges weren't searched for again with spin–orbit coupling, so its gap with that may be too wide."]}, "run_times": {"this_property": ["r²SCAN single point, 134 runs (spin-polarised): from 44 s (36 atoms, 120 k-points) to 11 min (72 atoms, 60 k-points) on 16 vCPUs, summing to 9.7 h.", "PBEsol+U single point, 2 runs (36 atoms, 24 k-points, spin-polarised): 70 s to 2.0 min each on 4 vCPUs (Intel Xeon).", "PBEsol+U single point, 2 runs (36 atoms, spin-polarised): 53 s (90 k-points) and 62 s (96 k-points) on 16 vCPUs (Intel Xeon).", "PBEsol+U search for the lowest filling of the orbitals (36 atoms, 6 k-points, spin-polarised, light settings): 16 min on 4 vCPUs (Intel Xeon).", "PBEsol+U relaxation (36 atoms, 54 k-points, spin-polarised, 5 steps): 41 s on 16 vCPUs (Intel Xeon).", "PBEsol+U single point with band energies, 3 runs (36 atoms, 90 k-points, spin-polarised): from 49 s (bands at 50 k-points) to 2.2 min (bands at 121 k-points) on 16 vCPUs (Intel Xeon), summing to 4.0 min.", "PBEsol+U DFPT permittivity and Born charges with their ground state (36 atoms, 54 k-points, further k-points of its own for the field's response, spin-polarised): 13 min on 16 vCPUs (Intel Xeon).", "phonopy, phonon spectrum and thermal properties from given force constants (18 atoms): 6 s on 4 vCPUs (AMD EPYC).", "phonopy, phonon density of states from given force constants (18 atoms): 3 s on 4 vCPUs (AMD EPYC).", "phonopy, phonon dispersion from given force constants (18 atoms): 1 s on 4 vCPUs (AMD EPYC).", "Together these used 162 vCPU-hours."]}}